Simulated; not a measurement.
{"formula": "ZrNb2Sn", "space_group": "Cmcm", "property": "optical response and colour of a metal", "method": {"name": "r²SCAN", "program": "dft", "known_error": "In our tests on 21 metals, its reflectance near 633 nm missed the measured one by 4 percentage points in the median, but by 19 to 28 in copper, TiN and AuAl₂, and in an earlier test by 38 in VN."}, "notes": ["The spectrum is that of independent particles, without local fields or spin–orbit coupling. The free electrons' damping isn't calculated, but taken as 0.1 eV. The transitions between bands are smeared by 0.1 eV, and their lifetimes, which would smooth peaks and dips, are left out.", "A reflectance is a flat surface's at normal incidence, and the colour is that of its mirror reflection in daylight. They and ε are means over polarisations. The film is free-standing and has that mean ε, and the sunlight is AM1.5G. The sphere is far smaller than the wavelength, and a value for a range is a mean over photon energy.", "The lowest plasmon is taken as the first energy at which ε₁ rises through zero with an ε₂ under 2, or under 5 if that zero is sharp. The strongest peak of energy loss can lie far higher. Over 8 eV ε₁ often grazes zero, so the plasmon can be many eV wide, and another zero could have counted. Its energy hasn't been tested against measurement."], "values": {"unscreened_plasma_energy_of_free_electrons_eV": 4.09, "least_unscreened_plasma_energy_over_polarisations_eV": 2.55, "polarisation_of_plasmon_and_onset": "along c", "lowest_plasmon_eV": 17.85, "interband_onset_eV": null, "reflectance_percent": {"450 nm": 51, "550 nm": 53, "633 nm": 56, "650 nm": 56}, "permittivity_at_633_nm": {"ε1": 0.1, "ε2": 23}, "interband_ε2": {"0.5 eV": 70, "0.75 eV": 45, "1 eV": 30, "1.25 eV": 25, "1.5 eV": 27, "2 eV": 23, "3 eV": 16, "5 eV": 10}, "colour_CIELAB": {"L*": 79, "a*": 0, "b*": 2, "C*": 2}, "sunlight_absorbed_by_an_opaque_piece_percent": 42, "daylight_through_a_10_nm_film_percent": 21, "width_of_hyperbolic_range_eV": 0.0, "absorption_of_a_small_sphere_in_water_um2_per_um3": {"400 to 700 nm": 14, "700 to 1350 nm": 5.1}, "mean_interband_ε2_from_800_to_2500_nm": 36}, "structure": {"cell": {"a": 4.212, "b": 20.658, "c": 3.779}, "sites": [["Zr", "4c", 0, 0.1957, 0.25], ["Nb", "4c", 0, 0.5558, 0.25], ["Nb", "4c", 0, 0.9421, 0.25], ["Sn", "4c", 0, 0.3389, 0.25]], "relaxed_in": "r²SCAN", "starting_structure": "a calculated one from the Alexandria database"}, "ground_state": {"method": "r²SCAN", "program": "dft", "energy_above_hull_meV_per_atom": 50, "magnetic_order": "none"}, "notes_on_the_results": {"notes": ["The free electrons' plasma energy is 4.09 eV (4.4 along a, 2.5 along b and 4.9 along c). The plasmon is given for light polarised along c, where the crystal conducts best. That polarisation's ε₁ first rises through zero at 1.46 eV, but with an ε₂ of 21 that is too damped to count as a plasmon. The lowest zero that is sharp, or has little loss, is the plasmon at 17.85 eV.", "For light polarised along c, the ε₂ of the transitions between bands is already over 1 at 0.3 eV, the lowest energy that is looked at, so no onset is given. A clear window, in which it stays under 1 just above the plasmon, is looked for only where the plasmon lies under 5 eV.", "At 633 nm, by axis, ε is 1.4 + 24i along a, −4.0 + 26i along b and 2.8 + 20i along c. Depending on the polarisation, it reflects 56% along a, 60% along b and 52% along c, a contrast of 9 points by the unrounded values.", "The absorption of a small sphere of it in water has no strong, clear peak between 0.5 and 5 eV, but rises to 51 μm² per μm³ by 5 eV. The sphere's plasmon needs ε₁ near −3.5 and a small ε₂.", "From 1.77 eV to 2.75 eV, ε₁ is negative for one polarisation and positive for another, and that is the widest of several such stretches. But to count as hyperbolic it has to be larger in size than ε₂ in both, and no such range is 0.05 eV wide. Within that stretch it comes nearest at 2.17 eV, where ε is 0.73 + 21i along a, −4.3 + 19i along b and 4.3 + 20i along c."]}, "run_times": {"this_property": ["r²SCAN single point with independent-particle optics (8 atoms, 400 k-points, 200-point k-mesh for the optics, 132 bands, k·p interpolation between the k-points): 54 s on 4 vCPUs (AMD EPYC)."]}}